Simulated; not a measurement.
{"formula": "SrCu2O3", "space_group": "Cmmm", "property": "vacancy", "of": {"defect": "O vacancy", "site": ["O", "4j", 0, 0.1703, 0.5], "charge": 0}, "method": {"name": "r²SCAN supercell, relaxed in a fixed cell", "program": "dft", "known_error": "In 25 pure metals the vacancy's energy was 0.3 eV from the measured one on average and up to 1.1 eV off, and O's in twelve oxides 0.8 eV and up to 1.9; no alloy or metallic compound was checked, and of magnetic compounds only two oxides, whose O vacancies were 0.3 and 0.9 eV too high."}, "notes": ["It is in an antiferromagnetic supercell of 96 atoms that repeats every 10.8 Å.", "In the compound the chemical potential of O is at most its element's, and wherever it is lower, the vacancy costs less by as much.", "Only the neutral defect was calculated, though in a crystal with a gap a charged one may cost less.", "An element's sites are numbered in the order in which the structure lists them.", "The remaining notes are on the crystal's structure and ground state.", "The measured crystal that matches it was made under high pressure, and may be only metastable at normal pressure.", "r²SCAN can choose the wrong magnetic order, or give one to a crystal that really has none."], "caution": "The crystal's structure or ground state is in some doubt; see the notes after the results.", "structure": {"cell": {"a": 3.92, "b": 11.526, "c": 3.504}, "sites": [["Sr", "2a", 0, 0, 0], ["Cu", "4j", 0, 0.3347, 0.5], ["O", "2c", 0.5, 0, 0.5], ["O", "4j", 0, 0.1703, 0.5]], "relaxed_in": "r²SCAN", "starting_structure": "a measured one from the Crystallography Open Database"}, "values": {"formation_energy_with_its_atom_put_in_its_element_eV": 2.63, "the_same_with_no_atom_moved_eV": 3.08, "element_as": "O₂ molecules", "change_of_net_moment_muB": 0.0}, "ground_state": {"method": "r²SCAN", "program": "dft", "energy_above_hull_meV_per_atom": 8, "magnetic_order": "antiferromagnetic"}, "notes_on_the_results": {"notes": ["Of the sites that DFT relaxed, the cheapest is O2.", "Relaxing moves the nearest atoms: 3 Cu by 0.07 Å inwards on average.", "The crystal's gap in r²SCAN is 1.02 eV, and the vacancy leaves 1.0 electrons in it, about 0.3 eV above the valence band, and 1.0 empty states in it, about 0.7 eV above the valence band. Further filled levels lie up to about 0.2 eV above the valence band.", "A learned potential (PET-OMat) gave DFT its first guess, and found no other low minimum by pushing the atoms around this vacancy. A further site was relaxed only with that potential, which puts O1 higher, though it can misrank them.", "The remaining notes are on the crystal's structure and ground state.", "Without a U, the gap in r²SCAN of a compound with moments on an open d shell can be several times too narrow."]}, "run_times": {"this_property": ["The learned potential PET-OMat, relaxations of a supercell with a vacancy (95 atoms, 2 defect positions): 42 s on 16 vCPUs (Intel Xeon).", "r²SCAN relaxation in a fixed cell, 2 runs (9 k-points, spin-polarised): 2.2 min (96 atoms, 5 steps) and 2.4 min (95 atoms, 6 steps) on 16 vCPUs (AMD EPYC).", "r²SCAN single point, 2 runs (12 atoms, spin-polarised): 10 s (72 k-points) and 12 s (96 k-points) on 4 vCPUs (AMD EPYC).", "r²SCAN single point, 2 runs (95 atoms, spin-polarised): 68 s (9 k-points) and 3.1 min (12 k-points) on 16 vCPUs.", "Together these used 2.6 vCPU-hours.", "Its runs, timed or not, include those on the perfect crystal, but not any shared ones behind its element's energy."]}}